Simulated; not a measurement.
{"formula": "Ca2ScIrO6", "space_group": "P2_1/c", "property": "relaxed structure and formation energy", "method": {"name": "r²SCAN", "program": "our DFT code", "known_error": "On oxides and halides in our tests, it missed measured formation enthalpies by 0.07 eV per atom and volumes by 1% on average. Its competing phases and elements may have used any of our builds. Put on one zero, their energies agreed within 0.13 meV per atom in nine of ten, but about one magnetic run in fifty ended in another state."}, "notes": ["A learned potential took the relaxation's first steps, and DFT finished it. No distortion of lower symmetry was looked for, except any that an order of spins or orbitals brings, so the crystal may be unstable against one.", "The values with spin–orbit coupling rest on a further run, with no atom moved and the spins started along c. All the others leave it out. In our tests on six compounds, our DFT code and VASP differed by 0.01 eV per atom on average in the coupling's effect on the formation energy.", "The hull is built from a list of measured and predicted phases of these elements, in the same method. Most of those were relaxed by a learned potential and then loosely by DFT, which in a few left the potential's cell as it was.", "In our tests the cohesive energies of 22 transition metals missed by 0.4 eV per atom on average, and a compound carries its elements' errors in proportion.", "The states at the Fermi level are averaged over about 0.1 eV.", "A label such as O1 counts that element's sites, in the structure's order.", "The formation energy is relative to fcc Ca, hcp Sc (ferromagnetic in r²SCAN, unlike the real metal; the moments lower that metal by about 40 meV per Sc atom), fcc Ir and O₂ molecules.", "Our list of phases has no other structure of this formula, so none was compared.", "Without a U, r²SCAN can turn an insulating oxide or halide with moments into a metal.", "The magnetic orders were compared without spin–orbit coupling, which is strong on Ir, and can change which is lowest.", "r²SCAN can give a metal moments that are too large, or that the real one lacks, and can choose the wrong order."], "caution": "Some of these results are doubtful; see the notes after them.", "structure": {"cell": {"a": 5.443, "b": 5.61, "c": 9.472, "beta": 124.76}, "sites": [["Ca", "4e", 0.2637, 0.0543, 0.7498], ["Sc", "2a", 0, 0, 0], ["Ir", "2d", 0.5, 0, 0.5], ["O", "4e", 0.1648, 0.0286, 0.2579], ["O", "4e", 0.2567, 0.6976, 0.0477], ["O", "4e", 0.3572, 0.2118, 0.0498]], "relaxed_in": "r²SCAN", "before_relaxation": {"source": "a calculated one from the Alexandria database", "space_group": "P2_1/c", "cell": {"a": 5.495, "b": 5.664, "c": 9.574, "beta": 124.75}, "sites": [["Ca", "4e", 0.2629, 0.0541, 0.7497], ["Sc", "2a", 0, 0, 0], ["Ir", "2d", 0.5, 0, 0.5], ["O", "4e", 0.1629, 0.0302, 0.2572], ["O", "4e", 0.2566, 0.6974, 0.0484], ["O", "4e", 0.3578, 0.2108, 0.0504]]}}, "values": {"formation_energy_eV_per_atom": -2.636, "energy_above_hull_meV_per_atom": 0, "cohesive_energy_eV_per_atom": 5.87, "band_gap_eV": 0.0, "states_at_fermi_level_per_eV_per_atom": 0.32, "unenhanced_sommerfeld_coefficient_mJ_per_K2_per_mol_of_atoms": 0.75, "density_g_per_cm3": 5.78, "volume_Å3_per_atom": 11.88, "magnetic_order": "ferromagnetic", "kind_of_order_is_decided_in_this_method": true, "net_moment_μB_per_formula_unit": 2.0, "formation_energy_with_spin_orbit_eV_per_atom": -2.653, "band_gap_with_spin_orbit_eV": 0.0, "states_at_fermi_level_with_spin_orbit_per_eV_per_atom": 0.25, "dimensions_of_bonding": 3, "is_polar": false, "nearest_neighbours_Å": {"Ir–O": 1.96, "Sc–O": 2.07, "Ca–O": 2.34}, "neighbours": {"Ca": "8 O at 2.34 to 2.74 Å [1 more O at 3.19 Å]", "Sc": "6 O (2 at 2.07, 2 at 2.08 and 2 at 2.09 Å) [ScO₆ octahedron]", "Ir": "6 O (4 at 1.96 and 2 at 1.97 Å) [IrO₆ octahedron]", "O1": "1 Ir at 1.96 Å, 1 Sc at 2.07 Å (Ir–O–Sc 149°) and 2 Ca at 2.34 and 2.41 Å", "O2": "1 Ir at 1.97 Å, 1 Sc at 2.08 Å (Ir–O–Sc 150°) and 3 Ca (1 at 2.36, 1 at 2.59 and 1 at 2.74 Å)", "O3": "1 Ir at 1.96 Å, 1 Sc at 2.09 Å (Ir–O–Sc 149°) and 3 Ca (1 at 2.37, 1 at 2.58 and 1 at 2.73 Å)"}, "shortest_distances_of_other_pairs_Å": {"Ca–Sc": 3.17, "Ca–Ir": 3.17, "Ca–Ca": 3.8, "Sc–Ir": 3.89}, "lowest_mixture_of_other_formulas": [{"formula": "Ca5Ir3O12", "space_group": "P-62m", "share_of_atoms": 0.5, "formation_energy_eV_per_atom": -2.159, "structure_is_from": "OQMD"}, {"formula": "Sc2O3", "space_group": "Ia-3", "share_of_atoms": 0.25, "formation_energy_eV_per_atom": -3.857, "structure_is_from": "the Materials Project"}, {"formula": "Ca3IrO6", "space_group": "R-3", "share_of_atoms": 0.25, "formation_energy_eV_per_atom": -2.364, "structure_is_from": "OQMD"}], "energy_above_that_mixture_meV_per_atom": -1}, "notes_on_the_results": {"notes": ["Through its 8 O, Ca shares faces with 1 Sc and 1 Ir, edges with 4 Ca, 2 Sc and 2 Ir, and corners with 6 Ca, 1 Sc and 1 Ir. Through its 6 O, Sc shares faces with 2 Ca, edges with 4 Ca, and corners with 2 Ca and 6 Ir. Through its 6 O, Ir shares faces with 2 Ca, edges with 4 Ca, and corners with 2 Ca and 6 Sc.", "The relaxed crystal is itself among the listed phases, one from Alexandria.", "The gap depends on the magnetic order: on the k-points of the final runs in r²SCAN, an order with opposed spins at +8.5 meV per Ir has a gap of about 0.3 eV, where the given order has none.", "By the formula's charges, its Ir has four 5d electrons, and in an octahedron spin–orbit coupling usually leaves such an ion with no moment (J = 0). So the real crystal may well have no moments on Ir, and no order of them. In our tests K₂OsBr₆ and Ba₂YIrO₆ kept their moments even with the coupling, though both are really non-magnetic (Warzanowski et al., doi:10.1103/PhysRevB.108.125120, 2023; and Hammerath et al., arXiv:1707.06027, 2017)."]}, "run_times": {"relaxation_and_ground_state": ["The learned potential PET-MAD, first guess at the structure, which DFT may not use (20 atoms): 17 s on 4 vCPUs (AMD EPYC).", "Our DFT code, r²SCAN single point, 2 runs (20 atoms): 13 s (72 k-points, light settings) and 22 s (36 k-points, spin-polarised) on 4 vCPUs (AMD EPYC).", "Our DFT code, r²SCAN single point, 14 runs (spin-polarised): from 10 s (20 atoms, 72 k-points, light settings) to 78 s (40 atoms, 36 k-points, light settings) on 16 vCPUs (AMD EPYC), summing to 7.0 min.", "Our DFT code, r²SCAN relaxation, 2 runs (spin-polarised): 29 s (20 atoms, 168 k-points, 5 steps) and 83 s (40 atoms, 36 k-points, 8 steps) on 16 vCPUs (AMD EPYC).", "Our DFT code, r²SCAN single point with band energies, 2 runs (20 atoms, 378 k-points, spin-polarised): 20 s (bands at 46 k-points) and 51 s (bands at 272 k-points) on 16 vCPUs (AMD EPYC).", "Our DFT code, r²SCAN single point with density of states (20 atoms, 72 k-points, 576-point k-mesh for the density of states, spin-polarised): 23 s on 16 vCPUs (AMD EPYC).", "Our DFT code, r²SCAN+SOC single point with density of states (20 atoms, 72 k-points, 576-point k-mesh for the density of states): 1.8 min on 16 vCPUs (AMD EPYC).", "Together these used 3.3 vCPU-hours."]}}